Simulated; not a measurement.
{"formula": "Ca3BiTe", "space_group": "Cmce", "property": "band gap", "method": {"name": "HSE06, without phonons or spin–orbit coupling, but for the values that name the coupling", "program": "dft", "known_error": "In our tests on 27 semiconductors to which it gave under 1 eV, HSE06 missed the measured gap by 0.2 eV on average."}, "notes": ["HSE06's band edges were sought on its k-mesh, at points where the ground state's bands lie at or near their edges, and where its own levels pointed to a narrower gap. So a place that symmetry doesn't fix is usually taken from those bands, and is only rough.", "The change that spin–orbit coupling makes to the gap is from HSE06 made self-consistent with it.", "Coordinates of k are in the reciprocal axes of the conventional cell."], "values": {"band_gap_eV": 0.58, "gap_type": "indirect", "valence_top_at": "Γ", "conduction_bottom_at": "near k = (1, 0, 0.48)", "least_direct_gap_eV": 0.75, "least_direct_gap_at": "Γ", "band_gap_with_spin_orbit_eV": 0.56, "least_direct_gap_with_spin_orbit_eV": 0.75}, "structure": {"cell": {"a": 13.375, "b": 11.396, "c": 8.55}, "sites": [["Ca", "8f", 0, 0.0767, 0.2186], ["Ca", "16g", 0.1506, 0.1507, 0.5862], ["Bi", "8e", 0.25, 0.0992, 0.25], ["Te", "8f", 0, 0.182, 0.883]], "relaxed_in": "r²SCAN+rVV10", "starting_structure": "a calculated one from the Alexandria database"}, "ground_state": {"method": "r²SCAN+rVV10", "program": "dft", "energy_above_hull_meV_per_atom": 83, "band_gap_eV": 0.35, "band_gap_with_spin_orbit_eV": 0.34, "magnetic_order": "none"}, "notes_on_the_results": {"notes": ["The coupling changes the ground state's gap by at most a third, and on average narrows its direct gaps by under a third of the least one, so the bands are taken not to be inverted by it."]}, "run_times": {"this_property": ["HSE06 single point with band energies (20 atoms, 3×3×3 k-mesh, bands at 6 k-points): 32 s on 32 vCPUs (AMD EPYC).", "HSE06 single point with band energies (20 atoms, 8 k-points, bands at 4 k-points): 28 s on 16 vCPUs (AMD EPYC).", "HSE06+SOC single point with band energies (20 atoms, 3×3×3 k-mesh, bands at 1 k-point): 2.8 min on 32 vCPUs (AMD EPYC).", "Together these used 1.9 vCPU-hours."]}}